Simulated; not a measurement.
{"formula": "BaSO4", "space_group": "Pnma", "property": "the elastic constants, and the bulk, shear and Young's moduli", "method": {"name": "small strains, starting from the crystal as relaxed in PBE", "program": "our DFT code", "run_in": "PBE", "as_run": ["Our DFT code strained the relaxed crystal, in PBE."], "in_general": "The cell is strained slightly along each independent direction, its atoms are relaxed, and the elastic constants are read from the stresses, in the ground state's own method and magnetic order. The moduli are Hill's means for a dense polycrystal at 0 K. They say how a perfect crystal gives at first, and nothing of when it yields or breaks. Our DFT code, VASP or ABINIT gives the forces and stresses, and our own scripts fit the constants to them. Outside our DFT code they also relax the atoms, and they correct VASP's stress for its cutoff."}, "notes": ["Our DFT code strained the relaxed crystal, in PBE."], "caution": "Some of these results are doubtful; see the notes after them.", "structure": {"cell": {"a": 8.984, "b": 5.553, "c": 7.263}, "sites": [["Ba", "4c", 0.1857, 0.25, 0.1564], ["S", "4c", 0.0619, 0.25, 0.6899], ["O", "4c", 0.1821, 0.25, 0.5479], ["O", "4c", 0.4109, 0.25, 0.892], ["O", "8d", 0.0802, 0.0305, 0.8104]], "relaxed_in": "PBE", "starting_structure": "a measured one from the Crystallography Open Database"}, "values": {"bulk_modulus_in_GPa": 50, "shear_modulus_in_GPa": 10, "Young's_modulus_in_GPa": 29}, "notes_on_the_results": {"notes": ["Elastic constants in GPa (atoms relaxed under strains of about 1%, x along a and y in the plane of a and b): C₁₁ = 82.1, C₁₂ = 40.6, C₁₃ = 33.8, C₂₂ = 68.0, C₂₃ = 30.5, C₃₃ = 91.2, C₄₄ = 0.8, C₅₅ = 24.5, C₆₆ = 16.5.", "A polycrystal, by Hill's mean: bulk modulus 49.8 GPa, shear modulus 10.4 GPa, Young's modulus 29.3 GPa, Poisson's ratio 0.40. The crystal is so anisotropic that the mean is only a rough guide, since Reuss's and Voigt's bounds put the shear modulus between 3.4 and 17.5 GPa."]}, "run_times": {"this_calculation": ["Our DFT code, PBE relaxation in a fixed cell for the elastic constants, 7 runs (24 atoms, 48 k-points): from 17 s (3 steps) to 89 s (11 steps) on 16 vCPUs (AMD EPYC), summing to 6.4 min."]}}